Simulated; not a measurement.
{"formula": "Na2Y2PaS6", "space_group": "C2/m", "property": "effective masses", "method": {"name": "r²SCAN+rVV10 without spin–orbit coupling or phonons, as the bare bands' conductivity masses, averaged over each edge's carriers at 300 K", "program": "The DFT code and BoltzTraP2 26.3.1", "known_error": "We have no test on magnets or on bands as narrow as its holes', whose masses depend strongly on the functional, and whose real carriers often hop as small polarons."}, "notes": ["A carrier's mass is the harmonic mean over directions.", "The distance to the next band is the least at one k-point, among the states within 0.1 eV of the edge.", "A density-of-states mass is that of one band with both spins which would hold as many carriers.", "The moments are held in their order, which a real crystal may have lost at 300 K. Another order, even of nearly the same energy, can halve or double a heavy mass.", "Values are capped at 50 mₑ. A heavier mass is only rough, and the interpolation's noise can make it far too light.", "In reality an actinide's 5f bands are much changed by spin–orbit coupling and by correlation, which are left out, so the figures for any edge that is made of them are only a rough guide.", "Coordinates of k are in the reciprocal axes of the conventional cell.", "The remaining notes are on the crystal's structure and ground state.", "Few compounds of Pa have been made, so a missing competing phase is likelier than usual.", "A partly filled 5f shell has several states in r²SCAN, and a calculation can end in one that is up to 0.1 eV per atom above the lowest, with another gap and another ranking of the magnetic orders.", "r²SCAN puts the filled 5f levels of protactinium too high and the empty ones too low, so the real gap may be much wider than r²SCAN's.", "With spin–orbit coupling a gap in r²SCAN+rVV10 is usually too narrow, so it needn't be nearer the real one than the gap without.", "r²SCAN+rVV10 can choose the wrong magnetic order, or give one to a crystal that really has none."], "caution": "Some of these results are doubtful; see the notes after them.", "structure": {"cell": {"a": 6.922, "b": 11.965, "c": 6.951, "beta": 109.38}, "sites": [["Na", "4g", 0, 0.1685, 0], ["Y", "4h", 0, 0.3346, 0.5], ["Pa", "2c", 0, 0, 0.5], ["S", "4i", 0.2531, 0, 0.2729], ["S", "8j", 0.2393, 0.1679, 0.7263]], "relaxed_in": "r²SCAN+rVV10", "starting_structure": "a calculated one from the Alexandria database"}, "values": {"electron_mass_mₑ": 1.0, "electron_masses_by_direction_mₑ": {"at 18° from c": 0.9, "along b": 1.1, "at 18° from the normal to the bc plane": 1.2}, "electron_density_of_states_mass_mₑ": 1.3, "effective_density_of_conduction_states_at_300_K_per_cm3": 3.6e+19, "conduction_bottom_at": "zone-boundary point k = (0.5, 0.5, −0.5)", "distance_to_the_next_conduction_band_of_its_spin_eV": 0.12, "distance_to_the_conduction_bottom_of_the_other_spin_eV": 0.11, "hole_mass_mₑ": 36, "hole_masses_by_direction_mₑ": {"at 12° from a": 22, "along b": 44, "at 12° from the normal to the ab plane": "over 50"}, "hole_density_of_states_mass_mₑ": 11, "effective_density_of_valence_states_at_300_K_per_cm3": 8.9e+20, "valence_top_at": "Γ", "distance_to_the_next_valence_band_of_its_spin_eV": 2.28, "distance_to_the_valence_top_of_the_other_spin_eV": 2.28}, "ground_state": {"method": "r²SCAN+rVV10", "program": "dft", "energy_above_hull_meV_per_atom": 46, "magnetic_order": "ferromagnetic", "kind_of_order_is_decided_in_this_method": false}, "notes_on_the_results": {"notes": ["Holes, whose edge lies at Γ: 22.0 mₑ at 12° from a, 44.3 along b and 65 at 12° from the normal to the ab plane, with a harmonic mean of 36.0. Their density-of-states mass, that of one band with both spins which would hold as many carriers as all their valleys do, is 10.8 mₑ. At the edge's own wavevector, the next band of its spin lies 2.42 eV lower. Among the states within 0.1 eV of the edge, that vertical distance falls to about 2.28 eV. The other spin's edge lies about 2.28 eV lower.", "HSE06 puts the valence top at zone-boundary point k = (0, 1, 0), so the holes' masses may differ from these.", "The gap of these bands, 0.56 eV, is well under HSE06's, 1.85, so their edges may be other states than the real ones, or have other shapes.", "The remaining notes are on the crystal's structure and ground state.", "The ground state's moments on protactinium are the spins alone, without the orbital moments that spin–orbit coupling brings. The real moments on protactinium, and their order, may be quite different, or they may vanish.", "The magnetic order is undecided, since the lowest states are too close to rank with confidence.", "The gap depends on the order: in r²SCAN+rVV10 and on the same k-points, another state, with opposed spins and no net moment, has a gap that is 0.06 eV wider."]}, "run_times": {"this_property": ["r²SCAN+rVV10 single point with band energies, 5 runs (11 atoms, 192 k-points, spin-polarised): from 22 s (bands at 64 k-points) to 66 s (bands at 320 k-points) on 16 vCPUs, summing to 3.1 min.", "BoltzTraP2, band interpolation and Boltzmann transport (11 atoms, 6 bands, 582 irreducible k-points): 5 s on 4 vCPUs (AMD EPYC).", "Together these used 50 vCPU-minutes."]}}